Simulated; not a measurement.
{"series": "Ions by the loss of X from Pd(OH)X, in the gas", "what_changes": "the ligand X", "about": "These values are gathered from the members' own records, and the series may have further members that aren't given here. A pair of members is compared in the methods that have both. The methods disagree on it if two put it in opposite orders, each by more than any stated margin, and it's otherwise too close to tell if one is within that margin. Signs are counted likewise. A percentage is null where the mean size is within the margin. Agreement between methods doesn't show that they're right.", "quantities": [{"quantity": "the threshold at 0 K of dissociative attachment, with the electron on what is lost, in eV", "methods_and_checks": ["A threshold is the least energy that an electron has to bring for the parts at rest, with no barrier or resonance calculated, and a negative one means that the step gives out energy. Single points in PySCF, in a triple-zeta basis with diffuse functions (quadruple zeta for CCSD(T)), on ωB97X-D3(BJ) structures, with a shared spin–orbit shift and, unless the value is vertical, zero-point energy. A member may never have been made. Each ion has the lowest form that any start reached. Other isomers weren't searched for, and may lie lower. Thresholds of attachment aren't checked against measurements."], "members": [{"member": "e⁻ + PdCp(OH) → Pd(OH) + Cp⁻ (X = Cp)", "note": "The methods disagree on the spin of PdCp(OH): the singlet is lower in B2GP-PLYP-D3(BJ), by up to 0.06 eV. The relaxed PdCp(OH) is taken as the triplet in every method. ωB97M-V is 0.35 eV from CCSD(T) for this value, so the main value is unsure.", "ωB97M-V": 0.27, "PBE0-D3(BJ)": 0.53, "r²SCAN-D4": 0.89, "B2GP-PLYP-D3(BJ)": 0.55, "CCSD(T)": 0.62}, {"member": "e⁻ + Pd(allyl)(OH) → Pd(OH) + allyl⁻ (X = allyl, allyl)", "note": "ωB97M-V is 0.55 eV from CCSD(T) for this value, so the main value is unsure.", "ωB97M-V": 2.02, "PBE0-D3(BJ)": 2.28, "r²SCAN-D4": 2.62, "B2GP-PLYP-D3(BJ)": 2.62, "CCSD(T)": 2.58}, {"member": "e⁻ + Pd(OH)2 → Pd(OH) + OH⁻ (X = OH, hydroxo)", "ωB97M-V": 0.62, "PBE0-D3(BJ)": 0.94, "r²SCAN-D4": 1.26, "B2GP-PLYP-D3(BJ)": 0.69, "CCSD(T)": 0.72}, {"member": "e⁻ + Pd(OH)(hfac) → Pd(OH) + hfac⁻ (X = hfac, hexafluoroacetylacetonato)", "ωB97M-V": -1.16, "PBE0-D3(BJ)": -0.97, "r²SCAN-D4": -0.63, "B2GP-PLYP-D3(BJ)": -0.98}, {"member": "e⁻ + Pd(OH)(Me-amd) → Pd(OH) + Me-amd⁻ (X = Me-amd, N,N'-dimethylacetamidinato)", "ωB97M-V": 0.88, "PBE0-D3(BJ)": 1.14, "r²SCAN-D4": 1.39, "B2GP-PLYP-D3(BJ)": 1.25}, {"member": "e⁻ + Pd(OH)(dmap) → Pd(OH) + dmap⁻ (X = dmap, 1-dimethylamino-2-propoxo)", "ωB97M-V": 1.17, "PBE0-D3(BJ)": 1.31, "r²SCAN-D4": 1.59, "B2GP-PLYP-D3(BJ)": 1.47}], "agreement": {"margin": 0.05, "all methods": {"on_each_member's_sign": {"agree": 6, "disagree": 0}, "on_each_pair's_order": {"agree": 15, "disagree": 0}}, "PBE0-D3(BJ) against ωB97M-V": {"on_each_member's_sign": {"agree": 6, "disagree": 0}, "on_each_pair's_order": {"agree": 15, "disagree": 0}, "mean_difference": 0.238, "mean_absolute_difference_as_percent_of_the_mean_size": 23.4, "mean_absolute_difference_in_changes_between_members_as_percent_of_their_mean_size": 5.9}, "r²SCAN-D4 against ωB97M-V": {"on_each_member's_sign": {"agree": 6, "disagree": 0}, "on_each_pair's_order": {"agree": 15, "disagree": 0}, "mean_difference": 0.553, "mean_absolute_difference_as_percent_of_the_mean_size": 54.2, "mean_absolute_difference_in_changes_between_members_as_percent_of_their_mean_size": 8.0}, "B2GP-PLYP-D3(BJ) against ωB97M-V": {"on_each_member's_sign": {"agree": 6, "disagree": 0}, "on_each_pair's_order": {"agree": 15, "disagree": 0}, "mean_difference": 0.3, "mean_absolute_difference_as_percent_of_the_mean_size": 29.4, "mean_absolute_difference_in_changes_between_members_as_percent_of_their_mean_size": 17.2}, "CCSD(T) against ωB97M-V": {"on_each_member's_sign": {"agree": 3, "disagree": 0}, "on_each_pair's_order": {"agree": 3, "disagree": 0}, "mean_difference": 0.337, "mean_absolute_difference_as_percent_of_the_mean_size": 34.7, "mean_absolute_difference_in_changes_between_members_as_percent_of_their_mean_size": 26.3}}}, {"quantity": "the threshold at 0 K of dissociative ionisation, in eV", "methods_and_checks": ["A threshold is the least energy that an electron has to bring for the parts at rest, with no barrier or resonance calculated, and a negative one means that the step gives out energy. Single points in PySCF, in a triple-zeta basis with diffuse functions (quadruple zeta for CCSD(T)), on ωB97X-D3(BJ) structures, with a shared spin–orbit shift and, unless the value is vertical, zero-point energy. A member may never have been made. Each ion has the lowest form that any start reached. Other isomers weren't searched for, and may lie lower. The check that follows covers only the members that are marked as within it. On 16 measured thresholds of dissociative ionisation (of halomethanes, three hydrides and three carbonyls), ωB97M-V is off by a mean of 0.25 eV (2.1%), which passes the limit of 3% that was set beforehand, as do its trends."], "members": [{"member": "e⁻ + PdCp(OH) → Pd(OH)⁺ + Cp + 2 e⁻ (X = Cp)", "note": "The methods disagree on the spin of PdCp(OH): the singlet is lower in B2GP-PLYP-D3(BJ), by up to 0.06 eV. The relaxed PdCp(OH) is taken as the triplet in every method. ωB97M-V is 0.44 eV from CCSD(T) for this value, so the main value is unsure.", "ωB97M-V": 11.0, "PBE0-D3(BJ)": 11.11, "r²SCAN-D4": 11.32, "B2GP-PLYP-D3(BJ)": 11.56, "CCSD(T)": 11.44}, {"member": "e⁻ + Pd(allyl)(OH) → Pd(OH)⁺ + allyl + 2 e⁻ (X = allyl, allyl)", "note": "ωB97M-V is 0.60 eV from CCSD(T) for this value, so the main value is unsure. CCSD(T) is unsure, since its triples move it by 0.62 eV for this value.", "ωB97M-V": 11.46, "PBE0-D3(BJ)": 11.52, "r²SCAN-D4": 11.7, "B2GP-PLYP-D3(BJ)": 12.26, "CCSD(T)": 12.06}, {"member": "e⁻ + Pd(OH)2 → Pd(OH)⁺ + OH + 2 e⁻ (X = OH, hydroxo)", "ωB97M-V": 11.28, "PBE0-D3(BJ)": 11.37, "r²SCAN-D4": 11.62, "B2GP-PLYP-D3(BJ)": 11.6, "CCSD(T)": 11.51}, {"member": "e⁻ + Pd(OH)(hfac) → Pd(OH)⁺ + hfac + 2 e⁻ (X = hfac, hexafluoroacetylacetonato)", "ωB97M-V": 11.79, "PBE0-D3(BJ)": 11.86, "r²SCAN-D4": 12.13, "B2GP-PLYP-D3(BJ)": 12.37}, {"member": "e⁻ + Pd(OH)(Me-amd) → Pd(OH)⁺ + Me-amd + 2 e⁻ (X = Me-amd, N,N'-dimethylacetamidinato)", "ωB97M-V": 11.52, "PBE0-D3(BJ)": 11.56, "r²SCAN-D4": 11.7, "B2GP-PLYP-D3(BJ)": 12.2}, {"member": "e⁻ + Pd(OH)(dmap) → Pd(OH)⁺ + dmap + 2 e⁻ (X = dmap, 1-dimethylamino-2-propoxo)", "note": "The double hybrid lies 0.62 eV outside the other functionals' range for this value. Either side may be wrong, as where one determinant describes a species badly.", "ωB97M-V": 11.92, "PBE0-D3(BJ)": 11.78, "r²SCAN-D4": 11.9, "B2GP-PLYP-D3(BJ)": 12.54}], "agreement": {"margin": 0.05, "all methods": {"on_each_member's_sign": {"agree": 6, "disagree": 0}, "on_each_pair's_order": {"agree": 12, "disagree": 2, "too_close_to_tell": 1}}, "PBE0-D3(BJ) against ωB97M-V": {"on_each_member's_sign": {"agree": 6, "disagree": 0}, "on_each_pair's_order": {"agree": 13, "disagree": 1, "too_close_to_tell": 1}, "mean_difference": 0.0383, "mean_absolute_difference_as_percent_of_the_mean_size": 0.7, "mean_absolute_difference_in_changes_between_members_as_percent_of_their_mean_size": 22.8}, "r²SCAN-D4 against ωB97M-V": {"on_each_member's_sign": {"agree": 6, "disagree": 0}, "on_each_pair's_order": {"agree": 13, "disagree": 1, "too_close_to_tell": 1}, "mean_difference": 0.233, "mean_absolute_difference_as_percent_of_the_mean_size": 2.1, "mean_absolute_difference_in_changes_between_members_as_percent_of_their_mean_size": 38.1}, "B2GP-PLYP-D3(BJ) against ωB97M-V": {"on_each_member's_sign": {"agree": 6, "disagree": 0}, "on_each_pair's_order": {"agree": 13, "disagree": 1, "too_close_to_tell": 1}, "mean_difference": 0.593, "mean_absolute_difference_as_percent_of_the_mean_size": 5.2, "mean_absolute_difference_in_changes_between_members_as_percent_of_their_mean_size": 45.2}, "CCSD(T) against ωB97M-V": {"on_each_member's_sign": {"agree": 3, "disagree": 0}, "on_each_pair's_order": {"agree": 3, "disagree": 0}, "mean_difference": 0.423, "mean_absolute_difference_as_percent_of_the_mean_size": 3.8, "mean_absolute_difference_in_changes_between_members_as_percent_of_their_mean_size": 80.4}}}, {"quantity": "the threshold at 0 K of dissociative attachment, with the electron on what remains, in eV", "methods_and_checks": ["A threshold is the least energy that an electron has to bring for the parts at rest, with no barrier or resonance calculated, and a negative one means that the step gives out energy. Single points in PySCF, in a triple-zeta basis with diffuse functions (quadruple zeta for CCSD(T)), on ωB97X-D3(BJ) structures, with a shared spin–orbit shift and, unless the value is vertical, zero-point energy. A member may never have been made. Each ion has the lowest form that any start reached. Other isomers weren't searched for, and may lie lower. Thresholds of attachment aren't checked against measurements."], "members": [{"member": "e⁻ + PdCp(OH) → Pd(OH)⁻ + Cp (X = Cp)", "note": "The methods disagree on the spin of PdCp(OH): the singlet is lower in B2GP-PLYP-D3(BJ), by up to 0.06 eV. The relaxed PdCp(OH) is taken as the triplet in every method.", "ωB97M-V": 0.87, "PBE0-D3(BJ)": 1.03, "r²SCAN-D4": 1.15, "B2GP-PLYP-D3(BJ)": 0.84, "CCSD(T)": 0.93}, {"member": "e⁻ + Pd(allyl)(OH) → Pd(OH)⁻ + allyl (X = allyl, allyl)", "ωB97M-V": 1.32, "PBE0-D3(BJ)": 1.44, "r²SCAN-D4": 1.53, "B2GP-PLYP-D3(BJ)": 1.54, "CCSD(T)": 1.55}, {"member": "e⁻ + Pd(OH)2 → Pd(OH)⁻ + OH (X = OH, hydroxo)", "ωB97M-V": 1.14, "PBE0-D3(BJ)": 1.29, "r²SCAN-D4": 1.44, "B2GP-PLYP-D3(BJ)": 0.89, "CCSD(T)": 1.0}, {"member": "e⁻ + Pd(OH)(hfac) → Pd(OH)⁻ + hfac (X = hfac, hexafluoroacetylacetonato)", "ωB97M-V": 1.66, "PBE0-D3(BJ)": 1.78, "r²SCAN-D4": 1.96, "B2GP-PLYP-D3(BJ)": 1.65}, {"member": "e⁻ + Pd(OH)(Me-amd) → Pd(OH)⁻ + Me-amd (X = Me-amd, N,N'-dimethylacetamidinato)", "ωB97M-V": 1.38, "PBE0-D3(BJ)": 1.48, "r²SCAN-D4": 1.53, "B2GP-PLYP-D3(BJ)": 1.48}, {"member": "e⁻ + Pd(OH)(dmap) → Pd(OH)⁻ + dmap (X = dmap, 1-dimethylamino-2-propoxo)", "ωB97M-V": 1.78, "PBE0-D3(BJ)": 1.7, "r²SCAN-D4": 1.73, "B2GP-PLYP-D3(BJ)": 1.82}], "agreement": {"margin": 0.05, "all methods": {"on_each_member's_sign": {"agree": 6, "disagree": 0}, "on_each_pair's_order": {"agree": 12, "disagree": 2, "too_close_to_tell": 1}}, "PBE0-D3(BJ) against ωB97M-V": {"on_each_member's_sign": {"agree": 6, "disagree": 0}, "on_each_pair's_order": {"agree": 13, "disagree": 1, "too_close_to_tell": 1}, "mean_difference": 0.095, "mean_absolute_difference_as_percent_of_the_mean_size": 9.0, "mean_absolute_difference_in_changes_between_members_as_percent_of_their_mean_size": 21.9}, "r²SCAN-D4 against ωB97M-V": {"on_each_member's_sign": {"agree": 6, "disagree": 0}, "on_each_pair's_order": {"agree": 13, "disagree": 1, "too_close_to_tell": 1}, "mean_difference": 0.198, "mean_absolute_difference_as_percent_of_the_mean_size": 15.8, "mean_absolute_difference_in_changes_between_members_as_percent_of_their_mean_size": 36.8}, "B2GP-PLYP-D3(BJ) against ωB97M-V": {"on_each_member's_sign": {"agree": 6, "disagree": 0}, "on_each_pair's_order": {"agree": 13, "disagree": 1, "too_close_to_tell": 1}, "mean_difference": 0.0117, "mean_absolute_difference_as_percent_of_the_mean_size": 8.0, "mean_absolute_difference_in_changes_between_members_as_percent_of_their_mean_size": 45.2}, "CCSD(T) against ωB97M-V": {"on_each_member's_sign": {"agree": 3, "disagree": 0}, "on_each_pair's_order": {"agree": 3, "disagree": 0}, "mean_difference": 0.05, "mean_absolute_difference_as_percent_of_the_mean_size": 12.9, "mean_absolute_difference_in_changes_between_members_as_percent_of_their_mean_size": 82.2}}}]}